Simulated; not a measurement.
{"formula": "KPrP4O12", "space_group": "P2_1", "property": "refractive index and optical absorption", "method": {"name": "r²SCAN by independent particles, moved to HSE06's gap, without excitons, local fields, phonons or spin–orbit coupling", "program": "our DFT code"}, "notes": ["The 4f electrons of Pr are held in the core, so every transition from or to them is missing, and the real crystal can absorb light below these onsets.", "The onsets share the error of HSE06's gap. In our tests on 19 crystals other than halides to which it gave over 6 eV, HSE06 missed the measured gap, mostly an edge of absorption, by 0.65 eV on average, and was usually too narrow.", "The remaining notes are on the crystal's structure and ground state.", "Pr is calculated as trivalent, with its 4f electrons held in the core, so their moment and levels are left out. Its PAW file is pslibrary's, regenerated with an added f projector that was set by agreement with VASP.", "Pr's filled 4f level can really lie above the anions' bands, and narrow the gap greatly.", "The gap in r²SCAN is usually too narrow, unless a real 4f level lies inside it."], "structure": {"cell": {"a": 7.317, "b": 8.514, "c": 8.06, "beta": 92.02}, "sites": [["K", "2a", 0.2301, -0.0111, 0.2797], ["Pr", "2a", 0.2654, 0.3043, 0.7573], ["P", "2a", 0.0664, 0.9275, 0.9001], ["P", "2a", 0.1223, 0.5577, 0.3965], ["P", "2a", 0.3972, 0.7268, 0.8946], ["P", "2a", 0.4983, 0.9521, 0.6196], ["O", "2a", 0.039, 0.7113, 0.3495], ["O", "2a", 0.0442, 0.423, 0.2742], ["O", "2a", 0.0621, 0.3956, 0.9646], ["O", "2a", 0.1097, 0.5, 0.5697], ["O", "2a", 0.1848, 0.0681, 0.9253], ["O", "2a", 0.1869, 0.7737, 0.8698], ["O", "2a", 0.3304, 0.0512, 0.612], ["O", "2a", 0.3312, 0.5653, 0.3456], ["O", "2a", 0.417, 0.5674, 0.822], ["O", "2a", 0.4592, 0.7567, 0.0699], ["O", "2a", 0.4707, 0.3505, 0.5273], ["O", "2a", 0.4916, 0.3501, 0.2145]], "relaxed_in": "r²SCAN", "starting_structure": "a measured one from the Crystallography Open Database"}, "values": {"refractive_index_at_long_wavelengths": 1.59, "electronic_permittivity": 2.53, "refractive_index_at_589_nm": 1.6, "birefringence_at_long_wavelengths": 0.009, "birefringence_at_589_nm": 0.009, "abbe_number": 77, "onset_of_direct_absorption_at_1_per_μm_eV": 7.85, "onset_above_band_gap_eV": 0.46, "onset_of_direct_absorption_at_10_per_μm_eV": 8.59, "direct_absorption_at_589_nm_per_μm": 0, "efficiency_of_an_ideal_solar_cell_0.5_μm_thick_by_direct_absorption_percent": 0.0}, "ground_state": {"method": "r²SCAN", "program": "our DFT code", "energy_above_hull_meV_per_atom": 0, "magnetic_order_without_4f_moments": "none"}, "notes_on_the_results": {"notes": ["Every transition is moved up by 1.17 eV, which makes the least direct gap 7.40 eV, as in HSE06. That is also its band gap, to within 0.02 eV.", "The transition across r²SCAN's least direct gap, at Γ, is weak: its Kane energy 2|p|²/m is 0.16 eV, as a mean over polarisations. The first transition at that point whose mean Kane energy is 1 eV or more lies 1.29 eV higher.", "Direct absorption that is under 1 per μm, but can still matter in a thick piece, begins at the least direct gap of 7.40 eV.", "Some polarisation reaches 1 per μm at 7.73 eV, and at 7.94 eV all of them do, a spread of 0.21 eV. The first polarisation lies at 38° from c and the last at 28° from a, 79° apart.", "Up to 14 eV, the mean ε₂, smoothed, has a peak of 2.9 at 11.7 eV."], "on_the_method": {"known_error": "We have no test with 4f electrons held in the core, and in our tests on 54 other crystals with direct gaps over 1.2 eV, it missed the refractive index measured below the gap by 3% on average."}}, "run_times": {"this_property": ["Our DFT code, HSE06 single point with band energies (36 atoms, 16 k-points, bands at 5 k-points): 6.0 min on 16 vCPUs (AMD EPYC).", "Our DFT code, r²SCAN single point with independent-particle optics, 2 runs (36 atoms, 36 k-points): 27 s (1 k-point for the optics, 84 empty bands) and 8.4 min (125 empty bands) on 16 vCPUs (AMD EPYC).", "Together these used 4.0 vCPU-hours."]}}